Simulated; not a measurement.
{"fragment": "Ti(NH2)Br", "formula": "TiH2NBr", "face": "TiN(100)", "about": "Part of a network of reactions for the thermal atomic layer deposition of TiN on itself. The slab was cut from the crystal at rev-vdW-DF2's lattice (a = 4.230 Å), and is 6.4 Å thick, with its lowest 50% of atoms held and N and Ti outermost. In rev-vdW-DF2 it had the lowest surface energy of 6 endings with the film's own formula, of 6 low-index faces that aren't polar, each in its smallest cell. In rev-vdW-DF2's tests of this slab with Cl, CO and an adatom, a finer k-mesh than the energies' moved an energy of adsorption by up to 0.03 eV (1.4%), a wider cell (where the site was the same) by 0.010 eV (0.5%), and more held layers by 0.12 eV (6.2%), where the percentages are of those energies' mean size. Its low work function can bring the program's warning of density in the vacuum, but 7.5 Å more vacuum moved the energies of NH₃, NH₂ and Br by under 0.001 eV (0.1% of their binding). Vibrations are taken on a rigid slab, so by the reduced mass the stretch of a bond to one of its N, other than H's, can be a quarter or more too low.", "method": "Plane-wave PAW DFT. rev-vdW-DF2 made the structures and vibrations, from starts that learned potentials proposed, and r²SCAN+rVV10, optB88-vdW and RPBE are single points on those structures. optB88-vdW is close kin to rev-vdW-DF2, so their agreement shows little, and RPBE has no dispersion, so it binds large fragments too weakly. A star marks what is adsorbed. Each fragment is alone in its cell on a clean face, where a film that grows is crowded and rough. Energies are electronic, with no zero-point energy unless they say so. The slab is Ti48N48, with its lowest 48 atoms held, in a cell of 1.07 nm² by 22.5 Å, with a dipole correction. Its k-mesh is 2×2 shifted for structures and 3×3 for energies, which are extrapolated from a Gaussian smearing of 0.2 eV. Each energy had a search for lower electronic states. rev-vdW-DF2's also tested for a magnet, and the other methods have spin only where it found one. Free molecules and solids were relaxed in rev-vdW-DF2 too, in cells and meshes of their own, and each method has one cutoff for them and the slab. Atoms count as bonded within 1.22 times the sum of their covalent radii plus 0.1 Å, and hollows of different stacking aren't told apart. Wavenumbers are with the slab held still, so by the reduced mass the stretch of a bond to one of its atoms is too low, by up to about half where that atom is much the lighter.", "search": "The learned potential PET-MAD relaxed 112 starts, which were made by docking it at random sites. It then tried 64 changes to the lowest. Another learned potential relaxed 144 more starts. DFT relaxed 2 of the proposed structures.", "known_errors": ["Against 9 binding energies of H, O and small molecules on Ru, Rh and Ir, derived from measurements, the mean absolute error was 0.33 eV (29% of the mean size) in rev-vdW-DF2, 0.49 (43%) in r²SCAN+rVV10, 0.33 (29%) in optB88-vdW and 0.29 (25%) in RPBE. In rev-vdW-DF2, all of them were too strong. RPBE's error is mostly that of NH₃ and two alkanes, which it binds too weakly or not at all. In rev-vdW-DF2, 7 differences between them of over 0.2 eV (0.61 on average) were 25% off, and 100% had the right sign. So rev-vdW-DF2 missed our pass mark (0.2 eV and 25%, with differences under 50% off and 85% right in sign). Trends between faces are barely tested. No measured case had a halogen, a precursor or a large ligand, or was on Mo or a compound.", "In all 26 whole reactions that were checked against tabulated enthalpies (of metal halides, carbonyls and RuO₄), all four methods put the way from the gaseous precursor to the film too far uphill, by a mean 1.6 to 1.9 eV a molecule (47% to 57% of the mean size). Their spread doesn't show this error, and how it's shared among the steps is unknown.", "A random 75 early fragments were searched again, about three times as hard and from another seed. In rev-vdW-DF2 that found a state over 0.1 eV lower (3% of a mean formation energy) in 6 of them, by at most 0.8 eV. The larger ones among them had had about 50 to 65 starts on PET-MAD, where later ones have 112."], "formation_energy_eV": {"reaction": "Ti(solid) + HBr(g) + NH3(g) → Ti(NH2)Br* + H2(g)", "rev-vdW-DF2": -2.92, "r²SCAN+rVV10": -3.26, "optB88-vdW": -3.16, "RPBE": -1.91, "range": "1.35 eV, 48% of their mean size (0.34 eV without RPBE)", "signs": "agree"}, "in_rev-vdW-DF2": {"bonded": "Ti to 1 N and 4 Ti; Br to 1 Ti; N to 1 Ti", "bonds_to_the_slab_Å": {"Ti1–N(s)": [1.88], "Ti1–Ti(s)": [2.89, 2.95, 2.95, 2.99], "Br2–Ti(s)": [2.86], "N3–Ti(s)": [2.24]}, "own_bonds_Å": {"Ti1–Br2": 2.46, "Ti1–N3": 2.01, "N3–H4": 1.02, "N3–H5": 1.02}, "bader_charge_e": -0.07, "bader_charges_e": {"Ti1": 1.2, "Br2": -0.67, "N3": -1.29, "H4": 0.35, "H5": 0.35}, "work_function_eV": {"clean": 3.17, "with_it": 3.45}, "d_band_centre_of_the_bonded_atoms_when_clean_eV": 0.79, "largest_move_of_a_slab_atom_Å": 0.15, "wavenumbers_cm-1": "46 71 95 106 136 245 292 369 427 551 568 594 1446 3351 3438", "poses_and_their_eV_above_it_on_the_structures_mesh": [["Ti to 1 N and 4 Ti; Br to 1 Ti; N to 1 Ti", 0.0], ["Ti to 1 N and 4 Ti; Br to 1 Ti; N to 1 Ti", 0.55]], "structure_Å": "Ti1 0.00 0.00 1.89; Br2 -2.25 -0.43 2.78; N3 1.95 0.37 2.20; H4 2.54 -0.36 2.60; H5 2.22 1.27 2.61; Ti(s) -0.47 2.15 -0.08; Ti(s) 2.13 0.42 -0.03; Ti(s) -2.21 -0.45 -0.08; Ti(s) 0.39 -2.17 -0.08; N(s) -0.05 -0.01 0.00"}, "run_times": ["a search for a fragment's poses with the learned potential PET-MAD (101 atoms): 303 s on 16 vCPUs (AMD EPYC).", "relaxations with a learned potential, and not DFT (101 atoms): 20 s on one shared H100.", "rev-vdW-DF2 relaxation of a slab, 3 runs (96 to 101 atoms): 72 to 229 s each on 16 vCPUs (AMD EPYC, Intel Xeon).", "rev-vdW-DF2 single point on a slab, with a search for lower electronic states, 3 runs (96 to 101 atoms): 50 to 317 s each on 16 vCPUs (AMD EPYC, Intel Xeon).", "r²SCAN+rVV10 single point on a slab, with a search for lower electronic states, 2 runs (96 to 101 atoms): 131 to 155 s each on 16 vCPUs (AMD EPYC).", "optB88-vdW single point on a slab, with a search for lower electronic states, 2 runs (96 to 101 atoms): 61 to 105 s each on 16 vCPUs (AMD EPYC, Intel Xeon).", "RPBE single point on a slab, with a search for lower electronic states, 2 runs (96 to 101 atoms): 47 to 71 s each on 16 vCPUs (Intel Xeon).", "rev-vdW-DF2 force constants of an adsorbate by finite differences in the DFT code (101 atoms): 325 s on 16 vCPUs (AMD EPYC)."]}